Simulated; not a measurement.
{"formula": "La2O3", "space_group": "P-3m1", "property": "point defect", "of": {"defect": "Cl on O's site", "site": ["O", "1a", 0, 0, 0]}, "method": {"name": "HSE06 supercell at one k-point, with the atoms relaxed from where r²SCAN left them after a search in PBEsol, and corrected for its size, with r²SCAN's changes of energy in a larger supercell of 120 atoms", "program": "VASP 6.6.1, with our DFT code for the band gap and the permittivities, and pydefect 0.10.1 for the correction", "known_error": "Twenty donors' levels were 0.13 eV from measured ones on average, but the eight deeper than 0.1 eV were 0.3 off and the worst 1.2; those tests had no larger supercell and no relaxation in the hybrid."}, "notes": ["Only the nearest neighbours are listed, so longer bonds may be left out. An element's sites are numbered in the order in which the structure lists them.", "The remaining notes are on the crystal's structure and ground state.", "The gap in r²SCAN is typically 20 to 30% too narrow, by our tests."], "caution": "Some of these results are doubtful; see the notes after them.", "structure": {"cell": {"a": 3.935, "c": 6.126}, "sites": [["La", "2d", "1/3", "2/3", 0.2461], ["O", "1a", 0, 0, 0], ["O", "2d", "1/3", "2/3", 0.6461]], "relaxed_in": "r²SCAN", "starting_structure": "a calculated one from the Materials Project"}, "values": {"host_band_gap_eV": 5.28, "stable_charges": [1, 0], "further_charges_may_be_stable": true, "transition_levels": [{"charges": "+1/0", "above_valence_band_eV": null, "below_conduction_band_eV": null}]}, "ground_state": {"method": "r²SCAN", "program": "our DFT code", "energy_above_hull_meV_per_atom": 0, "magnetic_order": "none"}, "notes_on_the_results": {"notes": ["Charges from +1 to −1 were calculated, in a supercell of 60 atoms whose images lie 10.0 Å apart. There, at one mean-value k-point, away from Γ, VASP relaxed 16 defect structures with PBEsol, and then, with r²SCAN, the best at each charge that the defect held. A relaxation stops, often at its first step in the second functional, once it is predicted to gain under 4 meV more in the first or 8 meV in the second, and that gain is counted. One that runs out of steps may have up to 50 meV left. The size correction (after Kumagai and Oba) uses a static permittivity of 26 to 27 by axis. Each of two sites of O had its own search through the charges. The numbers here are for the site O1, on which the defect costs least in PBEsol at a charge of +1.", "VASP then relaxed the perfect cell and three of the defect's structures in HSE06, on the same lattice. The perfect cell's atoms moved by up to 0.01 Å, which gained 0.01 eV, and the defect's structures were given the same moves beforehand. The valence-band top is the perfect cell's highest level, moved by r²SCAN's step from its k-point to the true top. The gap of 5.28 eV is HSE06's by our DFT code on r²SCAN's structure, less the 0.01 eV by which relaxing narrowed it at the cell's k-point.", "A carrier that is widely spread in r²SCAN isn't shown to be localised in the hybrid. In so small a cell its exchange with itself and the size correction then make its level too deep, so that isn't settled.", "A charge of −1 isn't counted, since its last carriers may belong to the host, and stay near the defect only in so small a cell. But it may be a real state of the defect.", "With r²SCAN, VASP also relaxed the states that are stable or nearly so in a larger supercell, of 120 atoms whose images lie 13.6 Å apart, and corrected them likewise. That changed their energies by +0.08 eV at +1. HSE06 wasn't run in that cell, and its energies at those charges are given the same changes.", "As the Fermi level rises through the gap, the defect's charge seems to go from +1 to 0, then −1. (+1/0) isn't settled, and came out 4.77 eV above the valence-band top and 0.51 eV below the conduction-band bottom. (0/−1) isn't settled, and came out 4.96 eV above the valence-band top and 0.32 eV below the conduction-band bottom.", "Counting from the valence-band top, the study from r²SCAN's energies, in HSE06's gap of 5.29 eV on r²SCAN's structure, has (+1/0) not settled.", "At a charge of +1, it has 6 La at 2.92 Å and 6 O at 3.12 Å, where O had 6 La at 2.73 Å and 6 O at 3.14 Å. At a charge of 0, with one unpaired electron and 69% of the atoms' spin on six La, it has 6 La at 2.90 to 2.94 Å and 6 O at 3.09 to 3.12 Å, where O had 6 La at 2.73 Å and 6 O at 3.14 Å. At a charge of −1, it has 6 La at 2.89 to 2.96 Å and 6 O at 3.07 to 3.13 Å, where O had 6 La at 2.73 Å and 6 O at 3.14 Å.", "The defect's own relaxation in HSE06 gained 0.00 eV at +1, 0.01 eV at 0 and 0.02 eV at −1. At a charge of 0 the hybrid started from a structure that may spread the electron too far in so polar a crystal, so its level may be deeper.", "The following capture's numbers are only for information, and aren't settled, since its level isn't. At a charge of 0 the defect can capture a hole from the valence-band top, which frees 4.77 eV. The atoms then move, by 2.7 amu^½ Å in mass-weighted distance, and give 0.94 eV to phonons, so the emission peaks at 3.84 eV. Of that relaxation, 0.31 eV is the correction for the cell's size, mostly for the ions' polarisation beyond it. The motion and its forces are only those within the cell. By the forces that set off that motion, the phonons' mean energy is 52 meV, and so the Huang–Rhys factor is 18. That makes the band 0.52 eV wide at half its height in the cold, and 0.60 eV at 300 K. The two states' parabolas cross 3.9 eV up, which is the classical barrier to capture without light. Any error in HSE06's gap passes into these energies.", "Much of the conduction-band bottom lies on La, whose 4f levels r²SCAN misplaces, so the defect's levels are less sure than usual. At a charge of −1 the extra electrons spread widely from each of the search's usual starting structures that settled in PBEsol, whose conduction band lies too low. So four distorted starting structures were relaxed again at a k-point where that band lies 0.05 eV higher. None gave a settled structure with those electrons localised in the gap. A DX centre isn't ruled out.", "The levels on the other site are only for information, and are from r²SCAN's energies in the first supercell, counted from HSE06's valence-band top. On O2 it costs 1.46 eV more in mid-gap, and has (+1/−1) unsettled at 4.70 eV. So a lower state on another site may have been missed.", "HSE06 often makes so wide a gap too narrow, by a few tenths of an eV or, in the widest, by over 2 eV, so levels may lie further from one edge or both than is given, and one just inside the true gap may be missed."]}, "run_times": {"this_property": ["Our DFT code, r²SCAN single point (5 atoms, 144 k-points): 5 s on 4 vCPUs (AMD EPYC).", "Our DFT code, HSE06 single point with band energies (5 atoms, 75 k-points, bands at 7 k-points): 27 s on 16 vCPUs (AMD EPYC).", "Our DFT code, r²SCAN single point with band energies (5 atoms, 288 k-points, bands at 4 k-points): 5 s on 4 vCPUs (AMD EPYC).", "Our DFT code, r²SCAN DFPT Γ-point phonons, permittivity and Born charges with their ground state (5 atoms, 144 k-points, further k-points of its own for the field's response): 17 s on 4 vCPUs (AMD EPYC).", "pydefect, finite-size charge corrections, 28 runs: 2 to 3 s each on 4 vCPUs, summing to 64 s.", "Its runs, timed or not, include those on the perfect crystal, and the semilocal search for the defect's structures."]}}